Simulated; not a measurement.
{"formula": "Bi2Se3", "space_group": "P2_1/m", "property": "band gap under pressure", "method": {"name": "r²SCAN+rVV10, from cells of slightly less and more volume with the shape and atoms relaxed, at 0 K", "program": "dft", "known_error": "In our tests of r²SCAN on nine mostly stiff crystals without moments, the gap's dE/d ln V was on average 1.0 eV from the measured one and its dE/dP 7 meV per GPa, though a soft crystal's error per GPa can be many times that."}, "notes": ["The remaining notes are on the crystal's structure and ground state.", "The ground state's two gaps alone don't show whether spin–orbit coupling has inverted the bands.", "Without spin–orbit coupling, the gap in r²SCAN+rVV10 of a compound of Pb, Bi or Po can be far wider than the real one, as it is in PbTe and Bi₂Te₃.", "With spin–orbit coupling a gap in r²SCAN+rVV10 is usually too narrow, unless the bands are inverted, so it needn't be nearer the real one than the gap without."], "caution": "Some of these results are doubtful; see the notes after them.", "values": {"gap_slope_with_pressure_meV_per_GPa": 21.6, "gap_slope_with_log_volume_eV": -0.66, "least_direct_gap_slope_with_log_volume_eV": 1.87, "hydrostatic_bulk_modulus_GPa": 30.4}, "measured": ["Measured on Bi2Se3 (rhombohedral tetradymite, R-3m): bulk modulus 53 GPa (300 K, high-pressure powder XRD)."], "structure": {"cell": {"a": 7.186, "b": 4.129, "c": 10.518, "beta": 99.43}, "sites": [["Bi", "2e", 0.1417, 0.25, 0.1412], ["Bi", "2e", 0.2668, 0.25, 0.5168], ["Se", "2e", 0.5306, 0.25, 0.3313], ["Se", "2e", 0.7614, 0.25, 0.0248], ["Se", "2e", 0.9483, 0.25, 0.6626]], "relaxed_in": "r²SCAN+rVV10", "starting_structure": "a calculated one from the Open Quantum Materials Database"}, "ground_state": {"method": "r²SCAN+rVV10", "program": "dft", "energy_above_hull_meV_per_atom": 36, "band_gap_eV": 0.93, "band_gap_with_spin_orbit_eV": 0.45, "magnetic_order": "none"}, "notes_on_the_results": {"notes": ["With 2% less and more volume (steps of 0.02 in ln V), and the shape and atoms relaxed, the pressure changes by +0.65 and −0.57 GPa, which is a bulk modulus of 30.4 GPa. Each 1% of volume changes a by 0.49%, b by 0.18% and c by 0.36%, and the angles too.", "The r²SCAN+rVV10 gap changes by +13 meV when squeezed and by −13 meV when stretched, so dE/d ln V is −0.66 eV and dE/dP is 21.6 meV per GPa.", "The least direct gap changes by −39 meV when squeezed and by +36 meV when stretched, so its dE/d ln V is 1.87 eV and its dE/dP is −61.4 meV per GPa.", "A slope of under 1 eV in the volume is within the method's error, so even its sign is unsure.", "Spin–orbit coupling more than halves the gap in r²SCAN+rVV10, so these values, which leave it out, may be far off.", "The remaining notes are on the crystal's structure and ground state.", "The crystal lies 36 meV per atom above another structure of this formula, a measured one (COD 9011965) in space group R-3m."]}, "run_times": {"this_property": ["r²SCAN+rVV10 relaxation in a fixed cell, 7 runs (10 atoms, 144 k-points): from 10 s (3 steps) to 58 s (6 steps) on 16 vCPUs, summing to 4.6 min.", "r²SCAN+rVV10 single point with band energies, 3 runs (10 atoms, 80 k-points): from 13 s (bands at 48 k-points) to 20 s (bands at 50 k-points) on 16 vCPUs (Intel Xeon), summing to 47 s.", "Together these used 86 vCPU-minutes."]}}